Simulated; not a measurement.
{"formula": "KMn(CO3)F", "space_group": "P-6c2", "property": "electric field gradients and quadrupole couplings", "method": {"name": "r²SCAN+U (U = 1.7 eV on Mn)", "program": "dft", "known_error": "In our tests on 74 crystals, none a known magnet or with a U, 83 quadrupole couplings lay typically 10% from the measured ones, but small ones can be far off, and in four salts with nearly degenerate d orbitals Fe's Mössbauer splittings were mostly 1.6 to 3 times too large."}, "notes": ["The gradients are for atoms at rest. Vzz is the tensor's principal value of largest size. A coupling is the size of eQVzz/h, for the isotope's tabulated quadrupole moment Q (Stone, IAEA, INDC(NDS)-0833, 2021).", "The gradients are those of the magnetic state, whose order, uneven filling of the orbitals or slight distortion can give a site a gradient or an asymmetry that the structure's symmetry forbids. Where it makes a site's atoms differ, the largest is given. An NQR line leaves out the hyperfine field of that order, which would split it.", "The remaining notes are on the crystal's structure and ground state.", "In our tests on oxides of divalent Mn or Ni, the gap in r²SCAN with a U was mostly too narrow, by up to 1.8 eV.", "r²SCAN+U can choose the wrong magnetic order, or give one to a crystal that really has none."], "values": {"sites": {"K": {"Vzz_1e21_V_per_m2": -2.22, "asymmetry": 0.0, "isotope": "39K", "quadrupole_coupling_size_MHz": 3.24, "highest_NQR_line_MHz": 1.62}, "Mn": {"Vzz_1e21_V_per_m2": -0.65, "asymmetry": 0.01, "Vzz_axis": "along c (towards a neighbouring F)", "isotope": "55Mn", "quadrupole_coupling_size_MHz": 5.18, "highest_NQR_line_MHz": 1.55}, "C": {"Vzz_1e21_V_per_m2": 2.96, "asymmetry": 0.0}, "O": {"Vzz_1e21_V_per_m2": 12.0, "asymmetry": 0.69, "isotope": "17O", "quadrupole_coupling_size_MHz": 7.4, "highest_NQR_line_MHz": 2.06}, "F": {"Vzz_1e21_V_per_m2": 6.44, "asymmetry": 0.0}}}, "structure": {"cell": {"a": 5.118, "c": 8.456}, "sites": [["K", "2a", 0, 0, 0], ["Mn", "2d", "1/3", "2/3", 0.25], ["C", "2f", "2/3", "1/3", 0.25], ["O", "6k", 0.3949, 0.1094, 0.25], ["F", "2c", "1/3", "2/3", 0]], "relaxed_in": "r²SCAN+U (U = 1.7 eV on Mn)", "starting_structure": "a calculated one from the Open Quantum Materials Database"}, "ground_state": {"method": "r²SCAN+U", "program": "dft", "energy_above_hull_meV_per_atom": 0, "magnetic_order": "antiferromagnetic"}, "notes_on_the_results": {"notes": ["By Löwdin's projections, Mn's d orbitals hold 5.21 electrons, and dxy + dx²−y² − (dxz + dyz)/2 − dz² is −0.01, with z along the axis of Vzz. These counts move charge from anions to cations, so they compare only between sites with like neighbours, and to about 0.03 electron. A positive imbalance makes Vzz more positive, but uneven p orbitals, which aren't counted, often outweigh it."]}, "run_times": {"this_property": ["r²SCAN+U single point with electric field gradients (28 atoms, 160 k-points, spin-polarised): 37 s on 16 vCPUs (AMD EPYC).", "r²SCAN+U single point (28 atoms, 160 k-points, spin-polarised): 53 s on 16 vCPUs (AMD EPYC).", "Together these used 24 vCPU-minutes."]}}